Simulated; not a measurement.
{"formula": "V3Rh2Pt", "space_group": "P4/mmm", "property": "magnetic moments under pressure", "method": {"name": "r²SCAN, from cells of slightly less and more volume with the shape and atoms relaxed, at 0 K", "program": "dft", "known_error": "In our tests of r²SCAN on three strongly magnetic metals, the net moment's fall with pressure was within 12% of the measured one in two of them, but three times too small in YFe₂, and in 29 crystals whose d ln m/d ln V was 1 or more, another meta-GGA found no magnetic order in half, and typically differed by a factor of two in the rest."}, "notes": ["The values leave out spin–orbit coupling.", "The remaining notes are on the crystal's structure and ground state.", "r²SCAN can give a metal moments that are too large, or that the real one lacks, and can choose the wrong order."], "values": {"log_moment_slope_with_log_volume": 8.66, "hydrostatic_bulk_modulus_GPa": 229}, "structure": {"cell": {"a": 2.716, "c": 11.144}, "sites": [["V", "1a", 0, 0, 0], ["V", "2g", 0, 0, 0.3262], ["Rh", "2h", 0.5, 0.5, 0.1619], ["Pt", "1d", 0.5, 0.5, 0.5]], "relaxed_in": "r²SCAN", "starting_structure": "a calculated one from the Alexandria database"}, "ground_state": {"method": "r²SCAN", "program": "dft", "energy_above_hull_meV_per_atom": 45, "magnetic_order": "antiferromagnetic"}, "notes_on_the_results": {"notes": ["With 2% less and more volume (steps of 0.02 in ln V), and the shape and atoms relaxed, in the same magnetic order, the pressure changes by +4.83 and −4.31 GPa, which is a bulk modulus of 229 GPa. Each 1% of volume changes a by 0.37% and c by 0.27%.", "The integral of the spin density's size, which is 0.34 μB per atom, changes by −15.84% when squeezed and by +18.82% when stretched, so d ln m/d ln V is 8.66."]}, "run_times": {"this_property": ["r²SCAN relaxation in a fixed cell, 7 runs (12 atoms, 486 k-points, spin-polarised): from 15 s (1 step) to 50 s (3 steps) on 16 vCPUs, summing to 3.9 min."]}}